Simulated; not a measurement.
{"formula": "Y3Zn3Al8", "space_group": "Immm", "property": "plasma frequency and Fermi velocity", "method": {"name": "r²SCAN", "program": "The DFT code and BoltzTraP2 26.3.1", "known_error": "In our tests on 28 metals, its plasma frequencies missed the measured ones by 13% in the median and were mostly too high, most of all in the magnets Fe and FeSn, at 1.7 and 2.6 times the measured."}, "notes": ["BoltzTraP2 interpolated the bands from 2392 irreducible k-points. The sums over the Fermi surface are at 300 K, without spin–orbit coupling. The plasma frequency is Drude's, unscreened. All electrons are taken to have one mean free path λ, which isn't calculated. Correlations that make electrons heavier are left out."], "structure": {"cell": {"a": 4.282, "b": 9.944, "c": 12.321}, "sites": [["Y", "2a", 0, 0, 0], ["Y", "4i", 0, 0, 0.3139], ["Zn", "2d", 0.5, 0, 0.5], ["Zn", "4h", 0, 0.209, 0.5], ["Al", "8l", 0, 0.2804, 0.1305], ["Al", "8l", 0, 0.3697, 0.3385]], "relaxed_in": "r²SCAN", "starting_structure": "a calculated one from the Alexandria database"}, "values": {"plasma_frequency_eV": 3.67, "rms_fermi_velocity_1e5_m_per_s": 5.53, "resistivity_times_mean_free_path_1e-16_ohm_m2": 22.0, "lowest_plasma_frequency_eV": 2.99, "highest_plasma_frequency_eV": 4.11, "resistivity_times_mean_free_path_along_best_axis_1e-16_ohm_m2": 18.5, "resistivity_times_mean_free_path_along_worst_axis_1e-16_ohm_m2": 30.7}, "ground_state": {"method": "r²SCAN", "program": "dft", "energy_above_hull_meV_per_atom": 55, "magnetic_order": "none"}, "notes_on_the_results": {"notes": ["The plasma frequency is 4.11 eV along c, 3.80 along a and 2.99 along b, with a root mean square of 3.67. On their own k-mesh, these sums have 0.31 states per eV and atom at the Fermi level.", "The resistivity times λ is 18.5 × 10⁻¹⁶ Ω m² along c, 20.2 along a and 30.7 along b, with a harmonic mean of 22.0."]}, "run_times": {"this_property": ["r²SCAN single point with band energies, 10 runs (14 atoms, 160 k-points): from 7 s (bands at 54 k-points) to 30 s (bands at 980 k-points) on 16 vCPUs (AMD EPYC), summing to 2.9 min.", "BoltzTraP2, band interpolation and Boltzmann transport, 5 runs (14 atoms): from 5 s (4 bands, 54 irreducible k-points) to 29 s (6 bands, 2,392 irreducible k-points) on 4 vCPUs, summing to 51 s.", "Together these used 50 vCPU-minutes."]}}